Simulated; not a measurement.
{"material": "amorphous Si₀.₇Sr₀.₃O₁.₇ on GaN", "family": "amorphous insulators on GaN and silicon carbide", "design": {"channel": "GaN", "host": "Si", "guest": "Sr", "share": 0.3, "nitrogen": 0}, "what": "one cell of amorphous Si₀.₇Sr₀.₃O₁.₇", "formula": "Sr12O68Si28", "method": "Quenched from the melt with the learned potential PET-MAD, which also gave the vibrations, and relaxed with its cell in r²SCAN (our DFT code). The gap with vibrations is from one snapshot, so its difference from the gap at rest is noisy. A gap is at Γ. It passes over one filled level for every 20 anions, and up to as many empty ones that are spread over fewer than ten atoms. The optical permittivity is from r²SCAN in VASP.", "check_against_measurements": {"summary": "Barriers for holes were compared with 18 photoemission values from three groups, mostly of simple oxides on GaN. A change of insulator within one group's values was 0.63 eV off, against 1.03 eV for predicting no change, but among the metal oxides alone it was hardly better than predicting no change. Barriers for electrons failed the same check (1.6 eV off, no better than no change), and oxynitrides, the interface's own dipole and the other properties are unchecked.", "properties": {"barrier for holes": {"bar": "missed, with an error in a change of 0.63 eV, where 0.5 was allowed and predicting no change gives 1.03", "least_change_taken_as_resolved": "0.65 eV"}}, "failed": {"barrier for electrons": "an error in a change of 1.63 eV, against a bar of 0.50 and 1.60 for predicting no change"}}, "known_limit": "Against 12 measured cases on GaN and SiC, ten of this method's conduction edges were within about 0.8 eV, as often high as low. MgO's was about 3 eV too low, and that of an oxide of Al and Ti 1.5 eV too high. So a change in the barrier for electrons between insulators was no better than predicting none.", "caveats": ["By our own rule, a cell is partly crystallised if its cations' strongest Bragg peak is over half a perfect crystal's. Glassy ones have 0.15 to 0.4 of it, and some lie between.", "The hybrid's gaps of these glasses can miss those of real films by about 2 eV either way. Silica's is 9.9 eV against a measured 8.9 (Afanas'ev and Stesmans, 2000), and MgO's barriers on GaN are 2.3 eV for holes and 0.1 for electrons, against a measured 1.2 and 2.8 (Supardan and colleagues, 2019)."], "quench_ps": 13.8, "partly_crystallised": false, "density_g_cm3": 2.899, "optical_permittivity_zz": 2.37, "gap_ev": {"r2scan": 4.455, "hse06": 5.454, "dielectric_dependent_pbe0": 7.848, "dielectric_dependent_pbe0_with_vibrations": 7.564}, "cations": {"Si": {"anions_around": 4.0, "median_bond_angstrom": 1.628}, "Sr": {"anions_around": 6.167, "median_bond_angstrom": 2.559}}, "largest_force_left_ev_angstrom": 0.03, "structure_from_learned_potential": {"lattice_angstrom": [[11.96, 0.0, 0.0], [0.0, 11.96, 0.0], [0.0, 0.0, 11.96]], "sites_fractional": [["O", 0.3893, 0.854, 0.1746], ["O", 0.4627, 0.6554, 0.0505], ["O", 0.6379, 0.7955, 0.0918], ["O", 0.2172, 0.1164, 0.9252], ["O", 0.1735, 0.7787, 0.4409], ["O", 0.1725, 0.8264, 0.2187], ["Sr", 0.463, 0.3627, 0.2524], ["Sr", 0.1157, 0.667, 0.6548], ["Si", 0.4734, 0.7206, 0.6136], ["O", 0.0785, 0.117, 0.52], ["Si", 0.7278, 0.1436, 0.0699], ["O", 0.1284, 0.9397, 0.848], ["O", 0.0505, 0.1409, 0.7949], ["Sr", 0.7784, 0.2032, 0.6944], ["Sr", 0.2942, 0.5518, 0.922], ["O", 0.5747, 0.4309, 0.4874], ["Si", 0.2667, 0.8759, 0.1306], ["Sr", 0.4856, 0.7119, 0.2629], ["O", 0.0218, 0.7923, 0.967], ["O", 0.2062, 0.5037, 0.7175], ["Si", 0.0871, 0.0649, 0.8994], ["Si", 0.1204, 0.8544, 0.3392], ["Si", 0.5924, 0.6718, 0.0357], ["O", 0.9539, 0.3395, 0.0001], ["O", 0.2362, 0.297, 0.6557], ["O", 0.273, 0.3533, 0.3021], ["Si", 0.2798, 0.8283, 0.5175], ["O", 0.3377, 0.7224, 0.5894], ["O", 0.161, 0.3974, 0.9521], ["O", 0.8438, 0.3486, 0.8148], ["Si", 0.5707, 0.3039, 0.5425], ["O", 0.4122, 0.1358, 0.019], ["O", 0.456, 0.154, 0.3107], ["O", 0.9202, 0.6034, 0.6164], ["Sr", 0.9768, 0.0606, 0.1978], ["O", 0.5364, 0.2638, 0.8774], ["Si", 0.887, 0.7788, 0.2638], ["O", 0.0169, 0.0546, 0.0099], ["O", 0.8975, 0.7325, 0.7937], ["Si", 0.1576, 0.1091, 0.4108], ["O", 0.5283, 0.633, 0.5239], ["O", 0.4486, 0.2563, 0.5085], ["O", 0.8531, 0.505, 0.1718], ["Sr", 0.7486, 0.5962, 0.4795], ["Si", 0.2779, 0.1236, 0.0445], ["Si", 0.4639, 0.5158, 0.4808], ["Si", 0.1439, 0.8184, 0.9096], ["O", 0.4342, 0.5406, 0.355], ["O", 0.5841, 0.8996, 0.3691], ["O", 0.8994, 0.0919, 0.3901], ["Sr", 0.2196, 0.0973, 0.6831], ["O", 0.8726, 0.0487, 0.6014], ["Si", 0.6142, 0.6082, 0.7956], ["Si", 0.7256, 0.465, 0.1374], ["O", 0.2355, 0.8224, 0.0111], ["O", 0.8334, 0.8743, 0.1772], ["O", 0.9085, 0.2595, 0.5418], ["O", 0.1457, 0.9852, 0.3572], ["O", 0.4464, 0.3592, 0.0543], ["O", 0.5791, 0.4821, 0.8271], ["O", 0.673, 0.2308, 0.5055], ["O", 0.8089, 0.8515, 0.9567], ["Si", 0.4162, 0.1458, 0.4364], ["Si", 0.067, 0.4011, 0.0455], ["O", 0.6963, 0.0061, 0.0634], ["O", 0.2577, 0.012, 0.1201], ["O", 0.0827, 0.3524, 0.172], ["O", 0.5081, 0.6737, 0.7356], ["O", 0.9834, 0.848, 0.3356], ["Sr", 0.7975, 0.2683, 0.3511], ["O", 0.4745, 0.0417, 0.5053], ["Si", 0.5186, 0.3665, 0.7914], ["Sr", 0.7835, 0.9213, 0.4721], ["O", 0.8664, 0.6452, 0.9995], ["O", 0.2372, 0.9182, 0.6007], ["Sr", 0.5099, 0.0134, 0.1838], ["O", 0.8007, 0.1615, 0.1784], ["O", 0.7241, 0.6045, 0.7181], ["O", 0.5241, 0.8432, 0.583], ["O", 0.7409, 0.3977, 0.019], ["Si", 0.4956, 0.9138, 0.4671], ["O", 0.5775, 0.3189, 0.6785], ["O", 0.7942, 0.7339, 0.3459], ["Si", 0.8998, 0.7555, 0.9266], ["O", 0.7814, 0.7693, 0.5965], ["Si", 0.2955, 0.4143, 0.671], ["O", 0.2825, 0.1278, 0.4561], ["O", 0.9604, 0.6907, 0.1948], ["O", 0.3894, 0.4024, 0.7756], ["O", 0.0459, 0.536, 0.0656], ["O", 0.7839, 0.1931, 0.9562], ["Si", 0.1868, 0.2873, 0.2317], ["Si", 0.835, 0.6831, 0.683], ["Si", 0.9324, 0.593, 0.1066], ["Si", 0.8304, 0.3247, 0.9444], ["O", 0.6412, 0.6745, 0.9091], ["Si", 0.4957, 0.2475, 0.0076], ["O", 0.6768, 0.3992, 0.2417], ["O", 0.2409, 0.2222, 0.1249], ["O", 0.12, 0.1896, 0.3082], ["O", 0.6551, 0.5806, 0.116], ["O", 0.6008, 0.1945, 0.0814], ["Sr", 0.0569, 0.3418, 0.771], ["Si", 0.9377, 0.1302, 0.5159], ["O", 0.3709, 0.4729, 0.5687], ["Si", 0.7449, 0.8791, 0.071], ["O", 0.3765, 0.858, 0.4243], ["O", 0.181, 0.7169, 0.8324]]}, "structure_after_r2scan": {"lattice_angstrom": [[11.765, -0.387, -0.229], [-0.387, 11.82, 0.522], [-0.229, 0.522, 12.089]], "sites_fractional": [["O", 0.392, 0.869, 0.1911], ["O", 0.4569, 0.6403, 0.0651], ["O", 0.6461, 0.7679, 0.0854], ["O", 0.1894, 0.1473, 0.9452], ["O", 0.1765, 0.7914, 0.4694], ["O", 0.1747, 0.823, 0.2435], ["Sr", 0.4508, 0.3834, 0.2226], ["Sr", 0.1403, 0.6792, 0.6761], ["Si", 0.4794, 0.7399, 0.6074], ["O", 0.0791, 0.1129, 0.5181], ["Si", 0.7308, 0.1285, 0.0584], ["O", 0.1301, 0.9576, 0.8663], ["O", 0.0248, 0.1463, 0.7993], ["Sr", 0.8224, 0.1561, 0.7233], ["Sr", 0.3057, 0.5663, 0.9312], ["O", 0.5601, 0.4804, 0.5459], ["Si", 0.2636, 0.8823, 0.1503], ["Sr", 0.5117, 0.725, 0.2637], ["O", 0.024, 0.7877, 0.978], ["O", 0.2506, 0.5172, 0.7348], ["Si", 0.0693, 0.0717, 0.9094], ["Si", 0.1203, 0.8535, 0.3557], ["Si", 0.5871, 0.6469, 0.0368], ["O", 0.9432, 0.3636, 0.9724], ["O", 0.182, 0.3315, 0.6393], ["O", 0.2535, 0.3989, 0.265], ["Si", 0.2823, 0.8626, 0.5383], ["O", 0.345, 0.7611, 0.6187], ["O", 0.157, 0.4215, 0.9557], ["O", 0.826, 0.3445, 0.7918], ["Si", 0.5879, 0.3463, 0.5361], ["O", 0.3995, 0.1329, 0.0242], ["O", 0.4417, 0.1717, 0.3031], ["O", 0.961, 0.5642, 0.6958], ["Sr", 0.9816, 0.0637, 0.1998], ["O", 0.5224, 0.238, 0.86], ["Si", 0.8802, 0.7613, 0.2687], ["O", 0.9903, 0.0422, 0.0108], ["O", 0.898, 0.7336, 0.8025], ["Si", 0.1656, 0.1107, 0.4186], ["O", 0.4875, 0.6751, 0.4953], ["O", 0.4734, 0.2893, 0.4779], ["O", 0.8431, 0.4662, 0.1683], ["Sr", 0.7639, 0.5561, 0.4843], ["Si", 0.2671, 0.1344, 0.0573], ["Si", 0.4515, 0.5389, 0.4771], ["Si", 0.1476, 0.8288, 0.926], ["O", 0.4642, 0.5371, 0.3479], ["O", 0.5893, 0.9249, 0.371], ["O", 0.8946, 0.0714, 0.3887], ["Sr", 0.2014, 0.1247, 0.6901], ["O", 0.8818, 0.0115, 0.6032], ["Si", 0.6142, 0.5872, 0.7912], ["Si", 0.7131, 0.429, 0.119], ["O", 0.2354, 0.83, 0.0335], ["O", 0.8408, 0.8583, 0.1705], ["O", 0.8947, 0.2289, 0.5357], ["O", 0.1446, 0.9888, 0.3646], ["O", 0.4634, 0.3558, 0.0264], ["O", 0.5562, 0.4604, 0.8019], ["O", 0.7004, 0.3535, 0.4694], ["O", 0.8094, 0.846, 0.9501], ["Si", 0.4273, 0.1688, 0.4322], ["Si", 0.0571, 0.4076, 0.0398], ["O", 0.6977, 0.9895, 0.0538], ["O", 0.2347, 0.0169, 0.1334], ["O", 0.0629, 0.3163, 0.1491], ["O", 0.5302, 0.6684, 0.7135], ["O", 0.9816, 0.8281, 0.3436], ["Sr", 0.8045, 0.261, 0.3365], ["O", 0.5066, 0.0742, 0.5018], ["Si", 0.5174, 0.337, 0.76], ["Sr", 0.7889, 0.8857, 0.4786], ["O", 0.8591, 0.6373, 0.0114], ["O", 0.2337, 0.947, 0.6124], ["Sr", 0.5145, 0.0363, 0.199], ["O", 0.8005, 0.1472, 0.1699], ["O", 0.7373, 0.5833, 0.741], ["O", 0.5505, 0.863, 0.5822], ["O", 0.7286, 0.3897, 0.9935], ["Si", 0.5096, 0.9436, 0.4703], ["O", 0.5976, 0.2943, 0.6659], ["O", 0.7758, 0.7195, 0.3447], ["Si", 0.8992, 0.7509, 0.9324], ["O", 0.8338, 0.7141, 0.5875], ["Si", 0.2857, 0.4229, 0.6552], ["O", 0.2933, 0.1426, 0.4672], ["O", 0.9418, 0.6613, 0.2169], ["O", 0.3892, 0.3442, 0.7101], ["O", 0.0419, 0.5318, 0.0868], ["O", 0.788, 0.1871, 0.9459], ["Si", 0.1821, 0.2964, 0.2216], ["Si", 0.861, 0.648, 0.7062], ["Si", 0.9231, 0.5753, 0.12], ["Si", 0.8176, 0.3269, 0.9218], ["O", 0.6185, 0.6434, 0.9081], ["Si", 0.4968, 0.2385, 0.9917], ["O", 0.658, 0.3424, 0.2108], ["O", 0.2577, 0.2331, 0.1376], ["O", 0.1299, 0.197, 0.3142], ["O", 0.6476, 0.5467, 0.1122], ["O", 0.6034, 0.1754, 0.0583], ["Sr", 0.0435, 0.3793, 0.7732], ["Si", 0.9346, 0.1068, 0.5124], ["O", 0.3372, 0.4941, 0.5406], ["Si", 0.7497, 0.8657, 0.0634], ["O", 0.376, 0.903, 0.4442], ["O", 0.1908, 0.7374, 0.8511]]}, "run_times": ["r²SCAN and HSE06 on the channel's crystal in our DFT code (4 atoms): 11 s on 16 vCPUs (Intel Xeon).", "melt, quench and vibrations of the glass with PET-MAD, 6 runs (108 atoms): 1,005 to 2,732 s each on 4 vCPUs (AMD EPYC, Intel Xeon).", "r²SCAN relaxation of the glass in our DFT code, 6 runs (108 atoms): 101 to 425 s each on 16 vCPUs (AMD EPYC, Intel Xeon).", "levels of the glass in our DFT code, once with HSE06 and twice with dielectric-dependent PBE0, 6 runs (108 atoms): 180 to 678 s each on 16 vCPUs (AMD EPYC, Intel Xeon).", "melt and quench of the insulator on the channel with PET-MAD, 10 runs (293 atoms): 996 to 2,122 s each on 16 vCPUs (AMD EPYC, Intel Xeon).", "r²SCAN relaxation of the stack in our DFT code, 10 runs (383 atoms): 360 to 861 s each on 16 vCPUs (AMD EPYC, Intel Xeon)."]}